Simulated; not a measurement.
{"formula": "Li2Nd2Ge3", "space_group": "Cmcm", "property": "surface energy and work function", "of": {"face": "(0 0 1)", "termination": "LiGe, with Nd2Ge at 1.28 Å beneath it as cut"}, "method": {"name": "r²SCAN on a slab", "program": "our DFT code", "known_error": "In our r²SCAN tests, work functions were 0.2 eV too low on average and up to 0.7 (37 faces of 16 crystals), and five elements' mean surface energies within 21% of measurement; compounds' are untested."}, "notes": ["The surface stress is rough: in our test on one face of a metal, it went from 0.8 to 1.9 N/m with the mesh and the thickness.", "The cut breaks 9.6 Li–Ge (2.58 to 2.73 Å), 9.6 Li–Nd (3.16 Å), 9.6 Nd–Ge (3.13 Å) and 2.4 Ge–Ge (2.49 Å) bonds per nm², for the two new faces together.", "The slab is bare and stoichiometric. A learned potential (PET-OMat) chose its cut and starting positions, from which r²SCAN relaxed it. A reconstruction may have been missed, and no other thickness was tried.", "The remaining notes are on the crystal's structure and ground state.", "Nd is calculated as trivalent, with its 4f electrons held in the core, so their moment and levels are left out. Its PAW file is pslibrary's, regenerated with an added f projector that was set by agreement with VASP."], "values": {"surface_energy_J_per_m2": 0.94, "work_function_eV": 3.61, "tensile_surface_stress_averaged_over_directions_N_per_m": 1.9, "outer_atoms_move_out_from_slab_middle_A": {"Ge": -0.01, "Li": 0.22}}, "structure": {"cell": {"a": 4.441, "b": 18.715, "c": 6.928}, "sites": [["Li", "8f", 0, 0.1907, 0.0615], ["Nd", "4c", 0, 0.3419, 0.25], ["Nd", "4c", 0, 0.5525, 0.25], ["Ge", "4c", 0, 0.7201, 0.25], ["Ge", "8f", 0, 0.0614, 0.5683]], "relaxed_in": "r²SCAN", "starting_structure": "a measured one from the Crystallography Open Database", "slab": {"atoms": 28, "thickness_A": 13.9, "surface_cell": {"a": 4.44, "b": 9.62, "gamma": 103.3}}}, "ground_state": {"method": "r²SCAN", "program": "our DFT code", "energy_above_hull_meV_per_atom": 0, "magnetic_order_without_4f_moments": "none"}, "run_times": {"this_property": ["The learned potential PET-OMat, first guess at the structure, which DFT may not use (14 atoms): 7 s on 4 vCPUs (AMD EPYC).", "The learned potential PET-OMat, screening and relaxations of candidate slabs, 4 runs (at most 112 atoms): from 52 s (1 face) to 4.2 min (14 faces) on 16 vCPUs, summing to 7.1 min.", "Our DFT code, r²SCAN relaxation in a fixed cell, 4 runs (cell with vacuum): from 1.9 min (28 atoms, 36 k-points, 7 steps) to 2.5 min (70 atoms, 12 k-points, 6 steps) on 16 vCPUs (Intel Xeon), summing to 9.3 min.", "Our DFT code, r²SCAN single point, 8 runs: from 40 s (14 atoms, 780 k-points) to 4.1 min (56 atoms, 56 k-points, cell with vacuum) on 16 vCPUs (Intel Xeon), summing to 13 min.", "Together these used 7.9 vCPU-hours.", "These runs were for 4 cuts of its faces together."]}}